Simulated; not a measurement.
{"formula": "C10H11Cl4CuN3", "space_group": "P-1", "property": "refractive index and optical absorption", "method": {"name": "r²SCAN+rVV10 by independent particles, moved to HSE06's gap, without excitons, local fields, phonons or spin–orbit coupling", "program": "dft", "known_error": "We have no test on magnets, and in our tests on 54 other crystals with direct gaps over 1.2 eV, it missed the refractive index measured below the gap by 3% on average."}, "notes": ["The onsets share the error of HSE06's gap. In our tests on 44 magnetic insulators of 3d metals, HSE06 missed the measured gap, mostly an edge of absorption, by 0.7 eV on average, and was usually too wide.", "The remaining notes are on the crystal's structure and ground state.", "r²SCAN binds monovalent Cu in halides too weakly against divalent Cu and the metal, by 0.3 to 0.5 eV for each Cu atom in our tests against measurement. So it makes the real CuCl, CuBr and CuI unstable, and halides with less Cu too stable.", "Without a U, the gap in r²SCAN+rVV10 of a compound with moments on an open d shell can be several times too narrow.", "r²SCAN+rVV10 can choose the wrong magnetic order, or give one to a crystal that really has none."], "caution": "Some of these results are doubtful; see the notes after them.", "values": {"refractive_index_at_long_wavelengths": 1.81, "electronic_permittivity": 3.27, "refractive_index_at_589_nm": 1.87, "refractive_index_at_589_nm_by_polarisation": {"at 7° from a": 1.63, "perpendicular to the ab plane": 1.9, "at 25° from b": 2.05}, "birefringence_at_long_wavelengths": 0.359, "birefringence_at_589_nm": 0.421, "abbe_number": null, "onset_of_direct_absorption_at_1_per_μm_eV": 2.75, "onset_above_band_gap_eV": 0.01, "onset_of_direct_absorption_at_10_per_μm_eV": 3.67, "direct_absorption_at_589_nm_per_μm": 0, "efficiency_of_an_ideal_solar_cell_0.5_μm_thick_by_direct_absorption_percent": 5.1}, "structure": {"cell": {"a": 7.236, "b": 8.887, "c": 11.811, "alpha": 109.39, "beta": 95.25, "gamma": 107.03}, "sites": [["Cu", "2i", 0.196, 0.0073, 0.2679], ["C", "2i", 0.0869, 0.5868, 0.7813], ["C", "2i", 0.1127, 0.7507, 0.8548], ["C", "2i", 0.135, 0.5558, 0.6657], ["C", "2i", 0.2108, 0.6881, 0.6278], ["C", "2i", 0.2351, 0.853, 0.7053], ["C", "2i", 0.3741, 0.5053, 0.1447], ["C", "2i", 0.3802, 0.6159, 0.0833], ["C", "2i", 0.4063, 0.1525, 0.7394], ["C", "2i", 0.4772, 0.5705, 0.2635], ["C", "2i", 0.4896, 0.7864, 0.1399], ["N", "2i", 0.1826, 0.878, 0.8149], ["N", "2i", 0.3016, 0.9863, 0.6687], ["N", "2i", 0.4152, 0.2626, 0.6825], ["H", "2i", 0.0284, 0.4834, 0.8117], ["H", "2i", 0.0781, 0.7884, 0.9451], ["H", "2i", 0.1144, 0.4271, 0.6056], ["H", "2i", 0.1835, 0.9963, 0.8677], ["H", "2i", 0.2554, 0.6683, 0.5405], ["H", "2i", 0.2793, 0.9528, 0.5743], ["H", "2i", 0.2908, 0.3711, 0.1015], ["H", "2i", 0.2966, 0.567, -0.01], ["H", "2i", 0.3445, 0.2205, 0.5918], ["H", "2i", 0.4768, 0.4957, 0.3197], ["H", "2i", 0.5108, 0.1268, 0.9061], ["Cl", "2i", 0.0544, 0.2122, 0.8731], ["Cl", "2i", 0.2055, 0.858, 0.3886], ["Cl", "2i", 0.2828, 0.2634, 0.4214], ["Cl", "2i", 0.3251, 0.1076, 0.1307]], "relaxed_in": "r²SCAN+rVV10", "starting_structure": "a measured one from the Crystallography Open Database"}, "ground_state": {"method": "r²SCAN+rVV10", "program": "dft", "energy_above_hull_meV_per_atom": 213, "magnetic_order": "antiferromagnetic", "kind_of_order_is_decided_in_this_method": false}, "notes_on_the_results": {"notes": ["Every transition is moved up by 1.42 eV, which makes the least direct gap 2.74 eV, as in HSE06. That is also its band gap.", "The transition across r²SCAN+rVV10's least direct gap, at Γ, is forbidden or nearly so: its Kane energy 2|p|²/m is under 0.01 eV. The first transition at that point whose mean Kane energy is 1 eV or more lies 2.71 eV higher.", "Some polarisation reaches 1 per μm at 2.74 eV, and at 3.08 eV all of them do, a spread of 0.34 eV. The first polarisation lies at 44° from c and the last at 20° from a, 61° apart. In between, the strongest absorption falls back to 0.00 per μm, at 2.86 eV.", "Up to 10 eV, the mean ε₂, smoothed by 0.1 eV, has 7 peaks, of which the lowest in energy and the most prominent are 0.38 at 3.1 eV, 2.9 at 4.6 eV, 2.9 at 5.4 eV and 2.0 at 6.9 eV.", "The mean index rises by 0.0578 from 656 to 486 nm, for an Abbe number of 15.0, which doesn't count, since the crystal absorbs at or near those wavelengths.", "Sunlight (AM1.5G) offers 3.6 mA/cm² above the band gap of 2.74 eV, of which a film 500 nm thick on a mirror, with no reflection at its front, absorbs 2.3. With only the radiative loss of a perfect absorber with that gap, a film's efficiency would be 5.1%. That is as uncertain as the absorption near the edge.", "The shift exceeds the gap that it corrects, so the strength of the absorption near the edge is uncertain. Where that absorption is strong, the index is uncertain too, even at long wavelengths. In a magnet one shift for all transitions is crude, and those within an ion's own shell, which colour many such crystals, are missing. Local fields, which are strong in a molecule or a molecular ion, would lower the index most along its bonds, and can halve the birefringence.", "The remaining notes are on the crystal's structure and ground state.", "Its volume ends 6% smaller and its cell's a ends 7% shorter than in the measured structure from which it began. The calculation leaves out thermal and zero-point expansion.", "The magnetic order is undecided, since the lowest states are too close to rank with confidence.", "The gap depends on the order: in r²SCAN+rVV10 and on the same k-points, another state, with a net moment of 1.0 μB per formula unit, has a gap that is 0.08 eV narrower."]}, "run_times": {"this_property": ["HSE06 single point with band energies (58 atoms, 18 k-points, bands at 6 k-points, spin-polarised): 3.0 min on 32 vCPUs (Intel Xeon).", "r²SCAN+rVV10 single point with independent-particle optics (58 atoms, 60 k-points, 266 bands, k·p interpolation between the k-points, spin-polarised): 7.5 min on 16 vCPUs (Intel Xeon).", "r²SCAN+rVV10 single point with independent-particle optics (58 atoms, 60 k-points, 1 k-point for the optics, 71 empty bands, spin-polarised): 6.4 min on 16 vCPUs (Intel Xeon).", "Together these used 5.3 vCPU-hours."]}}